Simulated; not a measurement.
{"formula": "SnO", "space_group": "P2_12_12_1", "property": "electronic permittivity and Born charges", "method": {"name": "HSE06 perturbation theory, with the ions held, on the structure from r²SCAN", "program": "dft", "known_error": "In our tests of HSE06 on 19 crystals without moments, the electronic permittivity was typically 2% from the measured one, and at worst 35% too low."}, "notes": ["The structure's stability wasn't tested in HSE06.", "The values leave out spin–orbit coupling."], "caution": "Some of these results are doubtful; see the notes after them.", "values": {"electronic_permittivity": null, "refractive_index": null, "principal_refractive_indices": null, "birefringence": null, "reflectance_below_the_gap": null, "electronic_polarisability_Å3_per_formula_unit": null, "electronic_permittivity_tensor": null, "born_charges_e": null}, "structure": {"cell": {"a": 4.979, "b": 5.519, "c": 11.438}, "sites": [["Sn", "4a", 0.148, 0.0026, 0.4841], ["Sn", "4a", 0.2106, 0.6855, 0.7511], ["O", "4a", 0.0111, 0.0465, 0.3088], ["O", "4a", 0.1931, 0.6537, 0.9376]], "relaxed_in": "r²SCAN", "starting_structure": "a calculated one from the Alexandria database"}, "ground_state": {"method": "r²SCAN", "program": "dft", "energy_above_hull_meV_per_atom": 111, "magnetic_order": "none"}, "notes_on_the_results": {"notes": ["Those differ slightly, which adds to the error of any difference between the runs, and can by itself fail a check.", "The numbers that follow are only as calculated, and are too unsure to count as results. The response to a field didn't converge with the k-points of our usual mesh, and no finer one was run.", "Electronic permittivity ε∞, with the ions held: 5.69 along a, 7.37 along b and 6.37 along c, with a mean of 6.48. Well below the gap and above the vibrations, the mean gives a refractive index of 2.545, and the birefringence is 0.329.", "Born charges in e, as means over directions: Sn1 +2.77 (principal values +2.05, +3.03 and +3.22), Sn2 +2.94 (principal values +2.21, +2.89 and +3.72), O1 −2.89 (principal values −4.73, −2.91 and −1.03), O2 −2.82 (principal values −4.13, −3.11 and −1.22).", "Where the gap without exact exchange is narrow or closed, as it is here, HSE06's electronic permittivity can be far off.", "The remaining notes are on the crystal's structure and ground state.", "Another structure of this formula, a measured one (COD 1100021) in space group P4/nmm, lies 71 meV per atom below the crystal.", "At its size, the gap in r²SCAN is typically 20 to 40% too narrow, by our tests, and can be under half the real one."]}, "run_times": {"this_property": ["HSE06 single point (16 atoms, 24 k-points): 20 s on 16 vCPUs (AMD EPYC).", "HSE06 DFPT permittivity and Born charges with their ground state (16 atoms, 24 k-points): 13 min on 32 vCPUs (Intel Xeon).", "r²SCAN DFPT permittivity and Born charges with their ground state (16 atoms, 24 k-points): 1.7 min on 16 vCPUs (Intel Xeon).", "r²SCAN DFPT permittivity and Born charges with their ground state (16 atoms, 80 k-points, 288-point k-mesh for the density and further k-points of its own for the field's response): 2.9 min on 16 vCPUs (Intel Xeon).", "Together these used 8.2 vCPU-hours."]}}